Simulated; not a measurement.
{"step": "RhCl(PF3)2* → RhCl(PF3)* + PF3*", "covered_by": "O*, 8 in the cell, or 5.1 a nm²", "face": "Rh(111)", "about": "Part of a network of reactions for the thermal atomic layer deposition of Rh on itself. The slab was cut from the crystal at rev-vdW-DF2's lattice (a = 3.811 Å), and is 6.6 Å thick, with its lowest 50% of atoms held. In rev-vdW-DF2's tests of this slab with Cl, CO and an adatom, a finer k-mesh than the energies' moved an energy of adsorption by up to 0.01 eV (0.6%), a wider cell (where the site was the same) by 0.04 eV (2.1%), and more held layers by 0.06 eV (3.0%), where the percentages are of those energies' mean size. The clean slab has no moment in rev-vdW-DF2, but r²SCAN+rVV10 has a magnetic state that is 3 meV an atom lower, which isn't used.", "method": "Plane-wave PAW DFT in our DFT code. rev-vdW-DF2 made the structures and vibrations, from starts that learned potentials proposed, and r²SCAN+rVV10, optB88-vdW and RPBE are single points on those structures. optB88-vdW is close kin to rev-vdW-DF2, so their agreement shows little. RPBE has no dispersion, so it binds large fragments too weakly, to the slab and to each other. A star marks what is adsorbed. Energies are electronic, with no zero-point energy unless they say so. PET-MAD ran with D3 dispersion. The slab is Rh100, with its lowest 50 atoms held, in a cell of 1.57 nm² by 25 Å, with a dipole correction. Its k-mesh is 2×2 shifted for structures and 3×3 for energies, which are extrapolated from a Gaussian smearing of 0.2 eV. Each energy had a search for lower electronic states. rev-vdW-DF2's also tested for a magnet, and the other methods have spin only where it found one. In a bond or a structure the slab's atoms are marked (s) and the layer's (l), and z is from the slab's highest atom under the layer alone. Atoms count as bonded within 1.22 times the sum of their covalent radii plus 0.1 Å, and hollows of different stacking aren't told apart. Wavenumbers are with the slab held still, so by the reduced mass the stretch of a bond to one of its atoms is too low, by up to about half where that atom is much the lighter. The layer is held still too, so the stretch of a heavy atom's bond to one of its light atoms can be several times too low. The layer's copies are spectators, and whatever the equation names is added to them. Every structure has that same count, which stay whole on the slab but are arranged anew, and its energy is taken against the layer alone, as its own search arranged it, which needn't be the lowest way. What is added can squeeze the spectators into the rest of a small cell, which can cost more than on a wide face at this coverage. Only a metal atom that is added, bare or in a complex, may bond to spectators, and not if one of its ligands is their like. Any other bond to one counts as another species, and so as another step. Whether such a layer would form, or last at a process's temperature, isn't tested here. Each reactant and product is at its lowest found, in a cell of its own with the whole layer. But RhCl(PF3)2* was sought by landing the free molecule, so a lower form may lie behind a barrier. A path may pass through such a form, and the values still count from the given one.", "the_layer_alone_in_rev-vdW-DF2": {"copies_by_their_bonds": {"O to 3 Rh": 8}}, "search": "The learned potential PET-MAD began 18 scans and 40 guesses with the bonds half made, tried tops in 64 further arrangements of the spectators, and refined the lowest. DFT tried 3 of its lowest paths, and a lower one may exist. Moves between sites, of the spectators too, are taken to be faster than the step.", "known_errors": ["Against 15 barriers of small molecules on Ru, Rh, Ir and NiAl, derived from measurements (three are those of functionals that match molecular beams, one of them RPBE), the mean absolute error was 0.41 eV (46% of the mean size) in rev-vdW-DF2, 0.50 (55%) in r²SCAN+rVV10, 0.35 (39%) in optB88-vdW and 0.16 (18%) in RPBE. On average rev-vdW-DF2 put the 7 from the gas 0.56 eV (77%) too low, the 5 splittings on the surface 0.29 eV (31%) too low and the 3 recombinations 0.28 eV (22%) too high. In rev-vdW-DF2, 29 differences between them of over 0.2 eV (0.87 on average) were 58% off, and 86% had the right sign. So rev-vdW-DF2 missed our pass mark (0.2 eV and 25%, with differences under 50% off and 85% right in sign). RPBE met it. Trends between faces are barely tested. No measured case had a halogen, a precursor or a large ligand, or was on Mo or a silicide.", "In all 26 whole reactions that were checked against tabulated enthalpies (of metal halides, carbonyls and RuO₄), all four methods put the way from the gaseous precursor to the film too far uphill, by a mean 1.6 to 1.9 eV a molecule (47% to 57% of the mean size). Their spread doesn't show this error, and how it's shared among the steps is unknown.", "That check is of clean faces. Among spectators only two values were checked, water's binding among O on Ru and CO's barrier to burning among O on Rh (with 0.44 of a layer, against the measured 0.5), and the mean absolute error was 0.18 eV (20% of the mean size) in rev-vdW-DF2, 0.33 (37%) in r²SCAN+rVV10, 0.18 (21%) in optB88-vdW and 0.27 (30%) in RPBE. These are too few for a pass.", "A lower arrangement may exist. A fragment that is no step's reactant has seldom had such a start.", "Of 161 random states and tops on covered faces, a search twice as long from another seed found one lower by over 0.1 eV for 29 (18%), by 1.12 eV at most, and only a higher one for 25. It found one for 1 of the 2 that had none.", "In 14 random cases with no spin in the narrower cells, VASP's r²SCAN+rVV10 gave the saddles' heights over their two ends within 0.008 eV of this program's on average (1.0% of their mean size), and 0.04 eV at worst."], "outcome": "The top is a saddle that was converged on DFT's forces, with a negative curvature along its mode. DFT relaxations from its two sides gave the structures before and after it. Those could stop at 0.05 eV/Å, so either may be a shelf and no true minimum.", "top_above_the_reactants_eV": {"covered": {"rev-vdW-DF2": 0.64, "r²SCAN+rVV10": 0.51, "optB88-vdW": 0.67, "RPBE": 0.88, "range": "0.37 eV, 55% of their mean size (0.16 eV without RPBE)"}, "clean": {"rev-vdW-DF2": 0.13, "r²SCAN+rVV10": 0.19, "optB88-vdW": 0.13, "RPBE": 0.08}}, "top_above_the_free_molecule_eV": {"covered": {"rev-vdW-DF2": -2.01, "r²SCAN+rVV10": -2.58, "optB88-vdW": -2.1, "RPBE": 0.07, "range": "2.65 eV, 157% of their mean size (0.57 eV without RPBE)", "signs": "differ, but only by RPBE's"}, "clean": {"rev-vdW-DF2": -3.2, "r²SCAN+rVV10": -3.67, "optB88-vdW": -3.27, "RPBE": -1.4}}, "rise_of_the_top_from_the_clean_face_eV": {"rev-vdW-DF2": 1.19, "r²SCAN+rVV10": 1.09, "optB88-vdW": 1.17, "RPBE": 1.48, "range": "0.39 eV, 32% of their mean size (0.10 eV without RPBE)", "signs": "agree"}, "entrance": "PET-MAD pressed the molecule through the layer onto the slab and lifted it off in several ways, and DFT relaxed only the highest point of the lowest one or two, with the height of its centre held and springs that keep its bonds from stretching far, which can raise it. A point whose layer then moved by over 0.8 Å is passed over, so the easiest way in may be lower. It lay 3.6 Å from the slab, and at 0.18 eV against the free molecule in rev-vdW-DF2. It was still 2.3 Å above the layer there, so that energy probably comes from bending the molecule or rearranging the layer, which weren't told apart. It may be a real cost of getting ready to bind, or may be the search's.", "rates": {"about": "By transition-state theory, at kT/h over the highest in free energy of the top and the two sides, with no tunnelling, diffusion or count of equivalent paths. Where two fragments meet, a constant is per site, and is to be multiplied by both coverages. The adsorbate's atoms vibrate harmonically on a rigid slab, with imaginary modes and those under 50 cm⁻¹ raised to that, which understates the entropy of what is loosely bound. They leave out the layer's own vibrations and the entropy of its arrangements. The products apart have no energy here, so no rise to them is counted.", "°C": [200, 300, 400], "forward": {"rev-vdW-DF2_zero_point_change_to_the_top_eV": -0.02, "rev-vdW-DF2_prefactor_over_the_top_at_300_°C_per_s": "2.0e+12", "log10_rate_constant_per_s": {"rev-vdW-DF2": [5.7, 6.9, 7.7], "r²SCAN+rVV10": [7.1, 8.1, 8.7], "optB88-vdW": [5.4, 6.6, 7.5], "RPBE": [3.2, 4.8, 6.0], "range": [3.9, 3.3, 2.7], "range_without_RPBE": [1.7, 1.5, 1.2]}}, "from_the_gas": {"about": "Of an ideal gas that is trapped at every collision, and then either leaves or takes this step, on 15 sites a nm². It assumes a free way to where the path begins, which may be a ready hole in the layer, so the real chance may be orders of magnitude lower.", "collisions_per_site_and_s_at_10_Pa": [4600.0, 4100.0, 3800.0], "log10_chance_per_collision_if_the_way_in_is_free": {"rev-vdW-DF2": [0.0, 0.0, 0.0], "r²SCAN+rVV10": [0.0, 0.0, 0.0], "optB88-vdW": [0.0, 0.0, 0.0], "RPBE": [-7.3, -7.0, -6.8], "range": [7.3, 7.0, 6.8], "range_without_RPBE": [0.0, 0.0, 0.0]}}}, "in_rev-vdW-DF2": {"apart": {"RhCl(PF3)2*": "Rh to 3 Rh; Cl to 1 Rh"}, "along_the_path": {"before": {"eV_against_the_top_on_the_structures_mesh": -0.3, "parting_Rh1–P8_Å": 2.44, "bonded": "Rh to 3 Rh; Cl to 1 Rh; P to 1 Rh"}, "top": {"eV_against_the_top_on_the_structures_mesh": 0.0, "parting_Rh1–P8_Å": 3.11, "bonded": "Rh to 3 Rh; Cl to 1 Rh; P to 2 Rh"}, "after": {"eV_against_the_top_on_the_structures_mesh": -0.44, "parting_Rh1–P8_Å": 4.39, "bonded": "Rh to 3 Rh; Cl to 1 Rh; P to 1 Rh"}}, "at_the_top": {"bonds_to_the_slab_Å": {"Rh1–Rh(s)": [2.47, 2.67, 2.75], "Cl2–Rh(s)": [2.38], "P8–Rh(s)": [2.26, 2.61]}, "own_bonds_Å": {"Rh1–Cl2": 2.36, "Rh1–P4": 2.15, "F3–P4": 1.57, "P4–F5": 1.57, "P4–F6": 1.58, "F7–P8": 1.61, "P8–F9": 1.58, "P8–F10": 1.6}, "bader_charge_e": -0.04, "bader_charges_e": {"Rh1": 0.2, "Cl2": -0.33, "F3": -0.78, "P4": 2.49, "F5": -0.78, "F6": -0.8, "F7": -0.78, "P8": 2.31, "F9": -0.79, "F10": -0.79}, "work_function_eV": {"the_layer_alone": 6.08, "with_it": 6.01}, "wavenumbers_cm-1": "88i 30 38 49 55 70 78 87 113 124 147 175 185 196 205 209 262 268 314 349 354 366 480 495 728 747 804 813 839 860", "to_the_nearest_spectators_Å": ["F5–O(l) 3.00", "Rh1–O(l) 3.27", "F9–O(l) 3.33"], "structure_Å": "Rh1 0.00 0.00 2.05; Cl2 2.13 -0.95 2.35; F3 -0.54 -1.41 4.86; P4 -1.06 -1.32 3.38; F5 -2.59 -1.17 3.68; F6 -1.04 -2.86 3.04; F7 -2.56 3.79 2.61; P8 -2.01 2.37 2.09; F9 -2.96 1.53 3.01; F10 -0.73 2.45 3.05; Rh(s) -0.26 -1.13 -0.13; Rh(s) -1.57 1.25 0.17; Rh(s) 1.09 1.27 -0.03; Rh(s) 2.44 -1.05 -0.01; Rh(s) -2.94 3.54 -0.06; O(l) -4.18 -1.93 1.24; O(l) 2.49 1.94 1.21; O(l) -5.63 0.60 1.25"}}, "doubts": ["Some of these results are doubtful; see the notes after them."], "notes_on_the_results": {"doubts": ["On PET-MAD 12 of 64 starts of RhCl(PF3)2* on the clean face broke up, so it may split as it lands. Its state is only the lowest that stayed whole."]}, "run_times": ["a search for a fragment's layers with the learned potential PET-MAD (133 atoms): 1,316 s on 16 vCPUs (AMD EPYC).", "anneals by molecular dynamics, and relaxations with a learned potential, and not DFT (108 atoms): 112 s on one shared H100.", "relaxations with a learned potential, and not DFT (108 atoms): 1 s on one shared H100.", "rev-vdW-DF2 relaxation of a slab in our DFT code, 4 runs (108 atoms): 73 to 109 s each on 16 vCPUs (AMD EPYC).", "rev-vdW-DF2 single point on a slab in our DFT code, with a search for lower electronic states, 4 runs (108 to 118 atoms): 47 to 3,439 s each on 16 vCPUs (AMD EPYC, Intel Xeon).", "a search for a fragment's poses with the learned potential PET-MAD (110 atoms): 782 s on 16 vCPUs (AMD EPYC).", "a search for a step's saddles with the learned potential PET-MAD, 2 runs (110 to 118 atoms): 2,114 to 3,013 s each on 16 vCPUs (AMD EPYC).", "a search for a fragment's poses among spectators with the learned potential PET-MAD (118 atoms): 1,311 s on 16 vCPUs (Intel Xeon).", "rev-vdW-DF2 search for a saddle and its ends in our DFT code, with the learned potential PET-MAD choosing the steps (118 atoms): 2,419 s on 16 vCPUs (Intel Xeon).", "r²SCAN+rVV10 single point on a slab in our DFT code, with a search for lower electronic states, 2 runs (108 to 118 atoms): 278 to 796 s each on 16 vCPUs (AMD EPYC, Intel Xeon).", "optB88-vdW single point on a slab in our DFT code, with a search for lower electronic states, 2 runs (108 to 118 atoms): 90 to 133 s each on 16 vCPUs (AMD EPYC).", "RPBE single point on a slab in our DFT code, with a search for lower electronic states, 2 runs (108 to 118 atoms): 76 to 126 s each on 16 vCPUs (AMD EPYC).", "rev-vdW-DF2 force constants of an adsorbate by finite differences in our DFT code, 2 runs (118 atoms): 1,554 to 2,040 s each on 16 vCPUs (Intel Xeon)."]}